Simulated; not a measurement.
{"formula": "Mg3Hf2NbN6", "space_group": "C2/m", "property": "electric field gradients and quadrupole couplings", "method": {"name": "r²SCAN", "program": "dft", "known_error": "In our tests on 74 crystals, 83 quadrupole couplings of various elements lay typically 10% from the measured ones, and within 25% four times in five, though small ones can be far off."}, "notes": ["The gradients are for atoms at rest. Vzz is the tensor's principal value of largest size. A coupling is the size of eQVzz/h, for the isotope's tabulated quadrupole moment Q (Stone, IAEA, INDC(NDS)-0833, 2021). A site's number counts its element's sites in the structure's order.", "Spin–orbit coupling is left out, which can move the gradients at and beside Hf. In our tests it moved some heavy elements' by next to nothing, and Bi's in Bi₂Se₃ by over half."], "caution": "Some of these results are doubtful; see the notes after them.", "values": {"sites": {"Mg1": {"Vzz_1e21_V_per_m2": -0.42, "asymmetry": 0.19, "isotope": "25Mg", "quadrupole_coupling_size_MHz": 2.01, "highest_NQR_line_MHz": 0.597}, "Mg2": {"Vzz_1e21_V_per_m2": 0.27, "asymmetry": 0.11, "isotope": "25Mg", "quadrupole_coupling_size_MHz": 1.3, "highest_NQR_line_MHz": 0.39}, "Hf": {"Vzz_1e21_V_per_m2": 2.19, "asymmetry": 0.61, "isotope": "177Hf", "quadrupole_coupling_size_MHz": 179, "highest_NQR_line_MHz": 36.8}, "Nb": {"Vzz_1e21_V_per_m2": 2.91, "asymmetry": 0.27, "Vzz_axis": "along b", "isotope": "93Nb", "quadrupole_coupling_size_MHz": 22.5, "highest_NQR_line_MHz": 3.73}, "N1": {"Vzz_1e21_V_per_m2": 0.35, "asymmetry": 0.83, "isotope": "14N", "quadrupole_coupling_size_MHz": 0.172, "highest_NQR_line_MHz": 0.165}, "N2": {"Vzz_1e21_V_per_m2": 0.3, "asymmetry": 0.61, "isotope": "14N", "quadrupole_coupling_size_MHz": 0.15, "highest_NQR_line_MHz": 0.135}, "N3": {"Vzz_1e21_V_per_m2": 0.57, "asymmetry": 0.85, "isotope": "14N", "quadrupole_coupling_size_MHz": 0.282, "highest_NQR_line_MHz": 0.271}}}, "structure": {"cell": {"a": 13.67, "b": 3.136, "c": 6.282, "beta": 103.09}, "sites": [["Mg", "2a", 0, 0, 0], ["Mg", "4i", 0.3344, 0, 0.6684], ["Hf", "4i", 0.3345, 0, 0.1676], ["Nb", "2c", 0, 0, 0.5], ["N", "4i", 0.1617, 0, 0.5843], ["N", "4i", 0.1685, 0, 0.0768], ["N", "4i", 0.4988, 0, 0.2579]], "relaxed_in": "r²SCAN", "starting_structure": "a calculated one from the Alexandria database"}, "ground_state": {"method": "r²SCAN", "program": "dft", "energy_above_hull_meV_per_atom": 56, "magnetic_order": "none"}, "notes_on_the_results": {"notes": ["At Nb, a coarser mesh of k-points changes the gradient by 11%.", "By Löwdin's projections, Nb's d orbitals hold 3.64 electrons, and dxy + dx²−y² − (dxz + dyz)/2 − dz² is +0.08, with z along the axis of Vzz. These counts move charge from anions to cations, so they compare only between sites with like neighbours, and to about 0.03 electron. A positive imbalance makes Vzz more positive, but uneven p orbitals, which aren't counted, often outweigh it.", "At Mg1, Mg2, Hf, N1, N2 and N3, a coarser mesh of k-points may change the gradient by up to a quarter, or by 0.04 × 10²¹ V/m² where it is small.", "Where the asymmetry is near 1, Vzz's sign and axis say little.", "The remaining notes are on the crystal's structure and ground state.", "The ground state's Fermi level lies about 1.1 eV above a gap of about 0.8 eV, with 1 electron between them for every 12 atoms."]}, "run_times": {"this_property": ["r²SCAN single point with electric field gradients, 2 runs (12 atoms): 13 s (756 k-points) and 21 s (1,440 k-points) on 16 vCPUs (AMD EPYC).", "r²SCAN single point (12 atoms, 756 k-points): 18 s on 16 vCPUs (AMD EPYC).", "Together these used 14 vCPU-minutes."]}}